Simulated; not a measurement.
{"formula": "LiH", "space_group": "Fm-3m", "property": "point defect", "of": {"defect": "H vacancy"}, "method": {"name": "DD-RSH-CAM supercell at one k-point, with the atoms held where r²SCAN left them after a search in PBEsol, and corrected for its size", "program": "VASP 6.6.1, with our DFT code for the band gap and the permittivities, and pydefect 0.10.1 for the correction", "known_error": "Seven anion vacancies' levels were 0.2 eV from measured ones on average."}, "notes": ["Charges from +1 to −1 were calculated, in a supercell of 96 atoms whose images lie 9.8 Å apart. There, at one mean-value k-point, away from Γ, VASP relaxed six defect structures with PBEsol, and then, with r²SCAN, the best at each charge that the defect held. A relaxation stops, often at its first step in the second functional, once it is predicted to gain under 4 meV more in the first or 8 meV in the second, and that gain is counted. One that runs out of steps may have up to 50 meV left. The size correction (after Kumagai and Oba) uses a static permittivity of 13.4.", "The remaining notes are on the crystal's structure and ground state.", "The gap in r²SCAN is typically 20 to 30% too narrow, by our tests."], "caution": "The crystal's structure or ground state is in some doubt; see the notes after the results.", "structure": {"cell": {"a": 4.005}, "sites": [["Li", "4a", 0, 0, 0], ["H", "4b", 0.5, 0.5, 0.5]], "relaxed_in": "r²SCAN", "starting_structure": "a measured one, of the deuterated compound, from the Crystallography Open Database"}, "values": {"host_band_gap_eV": 5.09, "stable_charges": [1, 0, -1], "transition_levels": [{"charges": "+1/0", "above_valence_band_eV": 3.42, "below_conduction_band_eV": 1.67}, {"charges": "0/-1", "above_valence_band_eV": 4.59, "below_conduction_band_eV": 0.5}]}, "ground_state": {"method": "r²SCAN", "program": "our DFT code", "energy_above_hull_meV_per_atom": 0, "magnetic_order": "none"}, "notes_on_the_results": {"notes": ["VASP then ran DD-RSH-CAM on three of the defect's structures and on the perfect cell, with the atoms held. Those are the states that were stable in r²SCAN or might become so, and the hybrid hasn't tested any other charge. The valence-band top is the perfect cell's highest level, moved by r²SCAN's step from its k-point to the true top, and the gap of 5.1 eV is DD-RSH-CAM's by our DFT code. DD-RSH-CAM's share of exact exchange falls from 100% at short range to 26% at long range, which is the inverse of the crystal's electronic permittivity, and is half way between at 0.4 Å.", "As the Fermi level rises through the gap, the defect's charge goes from +1 to 0, then −1. (+1/0) lies 3.42 eV above the valence-band top and 1.67 eV below the conduction-band bottom. (0/−1) lies 4.59 eV above the valence-band top and 0.50 eV below the conduction-band bottom.", "Counting from the valence-band top, the study from r²SCAN's energies, in HSE06's gap of 4.0 eV, has (+1/0) at 2.82 eV. That puts (+1/0) 1.15 eV below HSE06's conduction-band bottom.", "At a charge of +1, its 6 nearest Li (at first 2.00 Å away) move about 0.2 Å outwards. At a charge of 0, with one unpaired electron and 71% of the atoms' spin on six Li, its 6 nearest Li (at first 2.00 Å away) move about 0.05 Å outwards. At a charge of −1, its 6 nearest Li (at first 2.00 Å away) move about 0.05 Å inwards.", "The remaining notes are on the crystal's structure and ground state.", "Its volume ends 5% smaller than in the measured structure from which it began, which is beyond the usual error."]}, "run_times": {"this_property": ["Our DFT code, r²SCAN DFPT permittivity and Born charges with their ground state (2 atoms, 8×8×8 k-mesh, 12×12×12 k-mesh for the density and further k-points of its own for the field's response): 8 s on 4 vCPUs (AMD EPYC).", "Our DFT code, RPA@r²SCAN dielectric matrix at one q-point with its ground state (2 atoms, 3×3×3 k-mesh, 144 empty bands, 150 eV screening cutoff): 1 s on 4 vCPUs (AMD EPYC).", "Our DFT code, DD-RSH-CAM single point (2 atoms, 7×7×7 k-mesh): 3 s on 16 vCPUs (Intel Xeon).", "Our DFT code, DD-RSH-CAM's screened stand-in single point with band energies (2 atoms, 7×7×7 k-mesh, bands at 1 k-point): 4 s on 16 vCPUs (Intel Xeon).", "Our DFT code, r²SCAN single point (2 atoms, 8×8×8 k-mesh): 3 s on 4 vCPUs (Intel Xeon).", "Our DFT code, HSE06 single point with band energies (2 atoms, 7×7×7 k-mesh, bands at 1 k-point): 3 s on 16 vCPUs (Intel Xeon).", "Our DFT code, r²SCAN single point with band energies (2 atoms, 10×10×10 k-mesh, bands at 4 k-points): 3 s on 4 vCPUs (Intel Xeon).", "Our DFT code, r²SCAN DFPT Γ-point phonons, permittivity and Born charges with their ground state (2 atoms, 8×8×8 k-mesh, 12×12×12 k-mesh for the density and further k-points of its own for the field's response): 8 s on 4 vCPUs (Intel Xeon).", "pydefect, finite-size charge corrections, 7 runs: 2 to 4 s each on 4 vCPUs, summing to 18 s.", "Its runs, timed or not, include those on the perfect crystal, and the semilocal search for the defect's structures."]}}